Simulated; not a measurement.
{"formula": "BaAs2", "space_group": "Pc", "property": "Seebeck coefficient against doping and temperature", "of": {"carriers": "holes"}, "method": {"name": "Boltzmann equation at a constant relaxation time, on r²SCAN's bands with spin–orbit coupling and without rVV10", "program": "The DFT code and BoltzTraP2 26.3.1", "known_error": "In our tests on 18 doped crystals with gaps under 1 eV in r²SCAN, it missed 76 measured coefficients by 24 μV/K in the median, and nine in ten by under 100. Our checks add no k-points between the lines that a note describes, so a value can occasionally be off by several times what they show, above all where many bands cross near an edge, as in a supercell."}, "notes": ["The undoped values hang on the gap, and the coefficient above all on the assumption that electrons and holes have the same relaxation time. At 300 K they hold only for a perfect crystal, since a real one's defects can outnumber so few carriers.", "Each mass is that of one parabolic band with as many holes and the same conductivity or Seebeck coefficient. Those are of the holes alone, and count the undoped crystal's own among them.", "The values without an axis are for grains of all orientations side by side. In so low a symmetry the axes are the conductivity's principal ones, which are found anew at each doping and temperature.", "While one sign of carrier conducts, the coefficient depends on how the relaxation time changes with energy, and not on its length. The second set of values has scattering in proportion to the density of states, which in doped crystals missed measurements by more, nearly always falling short, and sometimes had the wrong sign.", "The highest power factor is sought among the dopings of 10¹⁷ to 10²¹ per cm³ that give the coefficient the carriers' own sign, and leave the Fermi level within 0.5 eV of the gap.", "Doping only moves the Fermi level in the static crystal's bands, which is crude at 10²¹ per cm³. Phonon drag and polarons are left out, and whether the crystal can be so doped or so heated isn't calculated."], "caution": "Some of these results are doubtful; see the notes after them.", "structure": {"cell": {"a": 6.58, "b": 12.606, "c": 8.099, "beta": 127.96}, "sites": [["Ba", "2a", 0, 0.0771, 0], ["Ba", "2a", 0.2791, 0.2741, 0.5697], ["Ba", "2a", 0.5516, 0.4163, 0.2027], ["As", "2a", 0.1051, 0.4885, 0.2394], ["As", "2a", 0.4305, 0.0777, 0.9055], ["As", "2a", 0.5727, 0.1083, 0.4622], ["As", "2a", 0.7189, 0.155, 0.2526], ["As", "2a", 0.8529, 0.3439, 1.0026], ["As", "2a", 0.898, 0.3467, 0.7138]], "relaxed_in": "r²SCAN+rVV10", "starting_structure": "a measured one from the Crystallography Open Database"}, "values": {"net_doping_per_cm3": [1e+18, 1e+19, 1e+20, 1e+21], "seebeck_coefficient_microvolt_per_K": {"300 K": [658, 460, 267, 94], "600 K": [44, 499, 336, 143], "900 K": [-122, 27, 340, 171]}, "seebeck_coefficient_with_scattering_by_density_of_states_microvolt_per_K": {"300 K": [587, 390, 208, 84], "600 K": [-412, 269, 309, 140], "900 K": [-287, -265, 208, 170]}, "seebeck_coefficient_by_axis_microvolt_per_K": {"best conducting": {"300 K": [666, 468, 275, 99], "600 K": [66, 507, 341, 148], "900 K": [-127, 29, 346, 176]}, "second": {"300 K": [635, 437, 241, 58], "600 K": [18, 462, 299, 165], "900 K": [-120, 28, 357, 185]}, "third": {"300 K": [676, 479, 288, 123], "600 K": [23, 523, 364, 104], "900 K": [-110, 21, 306, 138]}}, "conductivity_over_relaxation_time_1e18_per_ohm_m_s": {"300 K": [0.015, 0.15, 1.5, 12], "600 K": [0.041, 0.13, 1.2, 11], "900 K": [0.4, 0.37, 1.1, 10]}, "conductivity_over_relaxation_time_by_axis_1e18_per_ohm_m_s": {"best conducting": {"300 K": [0.023, 0.23, 2.3, 20], "600 K": [0.063, 0.21, 2.0, 18], "900 K": [0.65, 0.61, 1.9, 17]}, "second": {"300 K": [0.015, 0.15, 1.4, 8.8], "600 K": [0.032, 0.096, 0.89, 7.8], "900 K": [0.29, 0.27, 0.79, 7.5]}, "third": {"300 K": [0.0077, 0.077, 0.75, 7.5], "600 K": [0.027, 0.08, 0.77, 6.7], "900 K": [0.26, 0.24, 0.7, 5.5]}}, "undoped_seebeck_coefficient_microvolt_per_K": {"300 K": -364, "600 K": -195, "900 K": -136}, "undoped_seebeck_coefficient_with_scattering_by_density_of_states_microvolt_per_K": {"300 K": -866, "600 K": -439, "900 K": -288}, "undoped_seebeck_coefficient_by_axis_microvolt_per_K": {"best conducting": {"300 K": -319, "600 K": -182, "900 K": -142}, "second": {"300 K": -390, "600 K": -198, "900 K": -135}, "third": {"300 K": -431, "600 K": -220, "900 K": -123}}, "undoped_conductivity_over_relaxation_time_1e18_per_ohm_m_s": {"300 K": 0.0001, "600 K": 0.045, "900 K": 0.41}, "undoped_conductivity_over_relaxation_time_by_axis_1e18_per_ohm_m_s": {"best conducting": {"300 K": 0.00015, "600 K": 0.069, "900 K": 0.66}, "second": {"300 K": 0.0001, "600 K": 0.036, "900 K": 0.3}, "third": {"300 K": 5.8e-05, "600 K": 0.03, "900 K": 0.27}}, "undoped_carriers_of_each_sign_per_cm3": {"300 K": 1900000000000000.0, "600 K": 1e+18, "900 K": 1.1e+19}, "fermi_level_below_the_valence_band_top_eV": {"300 K": [-0.13, -0.07, -0.01, 0.09], "600 K": [-0.3, -0.2, -0.08, 0.07], "900 K": [-0.34, -0.31, -0.17, 0.04]}, "conductivity_mass_in_electron_masses": {"300 K": [1.9, 1.9, 1.9, 2.3], "600 K": [2.3, 2.3, 2.3, 2.6], "900 K": [2.6, 2.6, 2.6, 2.8]}, "seebeck_mass_in_electron_masses": {"300 K": [3.6, 3.6, 3.6, 3.3], "600 K": [3.2, 3.2, 3.1, 2.8], "900 K": [2.7, 2.7, 2.7, 2.5]}, "highest_power_factor_over_relaxation_time_1e10_W_per_m_K2_s": {"300 K": 14, "600 K": 23, "900 K": 29}, "doping_at_that_power_factor_per_cm3": {"300 K": 4e+20, "600 K": 7e+20, "900 K": 9e+20}, "seebeck_coefficient_at_that_power_factor_microvolt_per_K": {"300 K": 162, "600 K": 178, "900 K": 181}, "gap_of_these_bands_eV": 0.53}, "ground_state": {"method": "r²SCAN+rVV10", "program": "dft", "energy_above_hull_meV_per_atom": 0, "magnetic_order": "none"}, "notes_on_the_results": {"notes": ["The undoped crystal's own electrons and holes change the coefficient by 10 μV/K or more up to 10¹⁹ per cm³ at 600 K and up to 10²⁰ at 900 K, and the second set's often at heavier doping and lower temperature too. Those values, of which some even have their sign reversed, hang on the gap, and on giving electrons and holes the same relaxation time. r²SCAN usually makes a gap too narrow. HSE06 gives these bands a gap of 0.82 eV.", "The bands have a gap of 0.53 eV, against a gap of 0.54 eV without spin–orbit coupling.", "The sums count the calculated bands' states within 1.2 eV of the band edges, with BoltzTraP2's limit on the Fermi function's argument (fd._FD_XMAX) set to 60. For the second set, our script finds the mean squared velocity at each energy in bins of 0.005 meV, on up to eight randomly shifted k-meshes.", "BoltzTraP2 interpolated the bands from 918 k-points that symmetry leaves distinct, and misses further points near the edges by about 1 meV. The crystal's lattice planes lie up to 12.6 Å apart, so each k-point near a band edge was put on a line of 16 across the zone, at right angles to those planes. As a check, the sums were repeated with lines of half as many, and with a Fourier series that is smoother from one line to the next, each time with other random shifts. That changes the given tables of Seebeck coefficients and conductivities by 1% or less, with a coefficient's size taken as at least 86 μV/K and at most 500.", "The remaining notes are on the crystal's structure and ground state.", "At its size, the gap in r²SCAN+rVV10 is typically 20 to 40% too narrow, by our tests, and can be under half the real one."]}, "run_times": {"this_property": ["r²SCAN single point (18 atoms, 18 k-points): 29 s on 4 vCPUs (AMD EPYC).", "r²SCAN single point (18 atoms, 80 k-points): 26 s on 16 vCPUs (AMD EPYC).", "r²SCAN single point with band energies, 2 runs (18 atoms, 48 k-points): 47 s (bands at 21 k-points) and 56 s (bands at 108 k-points) on 16 vCPUs (AMD EPYC).", "r²SCAN+SOC single point with band energies, 3 runs (18 atoms, 40 k-points): from 83 s (bands at 32 k-points) to 4.4 min (bands at 159 k-points) on 16 vCPUs (AMD EPYC), summing to 8.3 min.", "r²SCAN+SOC single point with band energies, 5 runs (18 atoms, 40 k-points): from 4.2 min (bands at 141 k-points) to 12 min (bands at 140 k-points) on 16 vCPUs (Intel Xeon), summing to 36 min.", "BoltzTraP2, band interpolation and Boltzmann transport, 3 runs (18 atoms, 26 bands): from 15 s (492 irreducible k-points) to 30 s (918 irreducible k-points) on 4 vCPUs (Intel Xeon), summing to 69 s.", "Together these used 13 vCPU-hours."]}}